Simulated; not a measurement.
{"material": "amorphous SiO₂/largely crystalline HfO₂ with an oxide layer of 50% Be and 50% Sn", "family": "dipole layers between amorphous silica and largely crystalline hafnia", "design": {"dopant": "Sn", "codopant": "Be", "share": 50}, "added_cations_1e14_per_cm2": {"Be": 3.63, "Sn": 3.63}, "method": "Learned potentials made this structure. NEP89 quenched the two films, and PET-MAD relaxed them, and then, with every mass set to 25 u, melted the middle of the stack at 5000 K, held it at 3200 K for 4.5 ps, cooled it to 1400 K in 9 ps and then to 100 K, and relaxed it. r²SCAN at 500 eV (PAW, Γ point, dipole correction) then relaxed it for up to 12 steps, towards 0.12 eV/Å. Atoms tagged 0 stayed where the potentials put them, and those tagged 2 moved as one body. The undoped stacks' and crystalline oxides' values were calculated beforehand in the DFT code, with the same PAW files. A threshold shift is the vacuum step of a blank, which is the same stack with a layer of HfO₂, less this stack's.", "check_against_measurements": "This method missed its check: for six elements, differences between mean shifts were 0.32 V off, where 0.25 was allowed and predicting no change gives 0.44. That supports a large change's direction, and not its size. The other quantities are unchecked. No measured shift was compared for Be. No measured shift was compared for Sn.", "limits": "There is no silicon channel, gate metal or fixed charge, and the layer was put at the interface by hand. The potentials have no explicit long-range electrostatics. PET-MAD's energies favour large dipoles more than r²SCAN's do, so it probably exaggerates differences between layers. The slab's free faces can set its gap. The melt's height is fixed by an assumed volume for each oxide, which the added thickness mostly repeats.", "note": "This is one small glass. Its step scatters from glass to glass by 0.6 to 1.2 V, depending on the layer, so only the mean of many is a prediction. A state's shares are as the DFT code divides it among the atoms, and another division would give other shares.", "zero_of_the_shifts": "The blank only adds HfO₂ to HfO₂, which should shift nothing, yet its vacuum step lies 0.26 ± 0.05 V from that of the stack with no layer, for an unknown cause. So the zero of these shifts is unsure by about that much, and those from the blank were mostly more negative than the measured ones.", "threshold_shift_of_all_cells_V": {"mean": -0.002, "standard_error": 0.074, "cells": 120, "mean_from_the_stack_with_no_layer": 0.257}, "r2SCAN": {"vacuum_step_hafnia_less_silica_eV": -1.337, "slab_gap_eV": 3.552, "highest_filled_state_shares": {"O": 0.96, "Si": 0.0, "Hf": 0.01, "Be": 0.0, "Sn": 0.02}, "lowest_empty_state_shares": {"O": 0.58, "Si": 0.02, "Hf": 0.08, "Be": 0.01, "Sn": 0.3}, "threshold_shift_V": 0.338, "largest_force_left_eV_per_angstrom": 0.098, "dopants": {"Be": {"effective_coordination_number": 3.18, "oxygen_bond_angstrom": 1.566, "share_of_its_oxygens_on_Si": 0.38, "share_of_its_oxygens_on_Hf": 0.85}, "Sn": {"effective_coordination_number": 4.98, "oxygen_bond_angstrom": 2.039, "share_of_its_oxygens_on_Si": 0.22, "share_of_its_oxygens_on_Hf": 0.72}}, "Si_O_Si_bridges": 42, "oxygens_on_one_Si": 12, "O_O_bonds": 0}, "structure_from_the_learned_potentials": {"cell_angstrom": [10.5, 10.5, 29.0], "elements": "O O Si Si Si Si O Si O O O Si O O O O O O O O Si Si Si Si O O O O O O O Si O O O O O O Si O Si O O O Si Si Si Si O O Si Si Si O O O Si O O O O O O Si Si Si O O O O O O Hf O O O Hf O Hf O O Hf Hf O Hf O O O O Hf O Hf Hf O O O O O O O O O O O O O O O O Hf O O Hf Hf O Hf O O O O Hf Hf Hf O Hf Hf Hf Hf O O O O O O Hf O O O O Hf Hf O O Hf Be Be O Sn Be O O O Sn Sn O Be O O O O O O O Sn", "tags": "01000011111001110101001001000010001001101101101111101111101100010011000011211122222122212221112211222121211111121222211212121221121122211211212111111111111111111111", "positions_angstrom": [[1.488, 1.186, 7.213], [3.607, 1.333, 10.378], [5.208, 3.607, 6.557], [2.001, 6.512, 8.778], [0.108, 1.765, 7.908], [2.524, 10.424, 6.987], [9.633, 2.83, 11.983], [10.322, 1.651, 16.18], [4.446, 4.959, 10.291], [3.504, 0.457, 12.878], [4.632, 2.967, 12.098], [10.142, 4.735, 8.207], [2.964, 9.984, 8.506], [10.071, 8.839, 10.085], [4.363, 9.301, 10.277], [7.187, 1.314, 15.058], [0.076, 7.246, 5.414], [8.215, 6.822, 14.25], [6.92, 10.474, 6.426], [5.894, 10.492, 12.193], [5.449, 0.636, 6.76], [6.545, 5.991, 6.699], [2.081, 4.019, 13.416], [3.738, 6.014, 6.422], [5.057, 3.62, 8.174], [6.889, 4.458, 10.297], [7.717, 6.801, 5.943], [5.443, 2.107, 6.08], [2.614, 6.814, 5.59], [1.752, 9.341, 6.055], [2.532, 7.231, 10.171], [5.653, 4.68, 9.237], [9.348, 0.839, 7.398], [1.266, 7.563, 7.782], [8.317, 6.866, 9.821], [9.539, 5.99, 7.387], [3.376, 6.123, 8.007], [4.036, 8.362, 12.481], [9.45, 4.169, 12.9], [9.103, 8.836, 6.528], [4.691, 9.77, 13.036], [10.436, 1.724, 9.558], [10.342, 3.314, 7.427], [8.276, 4.046, 14.033], [4.484, 4.606, 11.889], [9.23, 7.217, 6.343], [3.506, 1.827, 11.945], [7.473, 10.253, 11.924], [2.158, 2.5, 12.666], [9.198, 4.402, 9.439], [9.704, 1.541, 11.027], [4.172, 0.146, 9.385], [3.174, 8.456, 11.06], [1.722, 8.267, 18.511], [8.919, 5.328, 11.872], [1.877, 9.305, 11.566], [8.275, 5.335, 10.381], [7.96, 9.428, 8.623], [0.117, 0.427, 11.791], [7.615, 8.863, 11.155], [6.523, 4.466, 6.131], [3.907, 4.44, 5.994], [3.986, 0.092, 6.24], [8.529, 8.488, 9.868], [1.427, 7.761, 6.165], [8.323, 10.082, 7.196], [5.694, 5.322, 12.619], [2.973, 4.978, 12.433], [5.176, 6.732, 6.232], [1.083, 5.178, 8.818], [6.45, 5.825, 8.35], [5.37, 0.556, 8.379], [7.611, 6.598, 19.367], [10.294, 0.63, 17.487], [7.528, 4.199, 21.764], [7.35, 0.533, 17.705], [6.93, 2.816, 16.361], [6.869, 8.183, 18.389], [7.529, 7.98, 23.143], [0.534, 6.733, 21.562], [4.029, 4.204, 21.774], [5.779, 5.315, 22.047], [4.027, 7.982, 23.149], [8.196, 10.082, 13.382], [5.779, 0.071, 22.056], [0.529, 4.203, 21.773], [9.278, 1.434, 23.536], [3.005, 0.7, 17.661], [2.278, 1.438, 23.543], [4.028, 2.734, 23.167], [5.779, 1.436, 23.533], [0.447, 1.348, 19.358], [8.684, 9.339, 17.793], [5.946, 5.453, 19.954], [2.279, 9.131, 23.58], [2.278, 3.883, 23.586], [9.295, 5.445, 19.958], [5.352, 6.752, 15.002], [9.275, 3.879, 23.585], [0.531, 9.457, 21.763], [4.021, 1.485, 21.58], [4.682, 9.152, 17.252], [2.277, 6.688, 23.527], [4.689, 6.5, 17.811], [7.527, 1.481, 21.578], [9.185, 0.14, 19.789], [5.032, 9.655, 14.568], [5.797, 0.488, 19.919], [9.232, 2.851, 16.554], [0.57, 6.912, 19.329], [2.12, 10.034, 15.281], [4.017, 6.733, 21.563], [9.002, 8.48, 14.706], [0.53, 7.981, 23.148], [5.781, 9.127, 23.575], [2.279, 0.077, 22.061], [7.529, 9.454, 21.757], [7.201, 3.131, 18.344], [4.187, 2.994, 18.955], [4.027, 9.458, 21.764], [1.232, 10.323, 13.577], [0.528, 2.734, 23.168], [4.185, 5.05, 19.132], [9.28, 6.684, 23.515], [2.997, 2.518, 16.774], [9.279, 5.314, 22.047], [2.278, 5.321, 22.052], [3.972, 1.118, 19.425], [7.956, 5.556, 17.728], [5.782, 3.88, 23.586], [0.445, 5.371, 17.977], [9.407, 2.675, 19.575], [5.777, 6.686, 23.514], [0.53, 1.486, 21.581], [7.528, 2.732, 23.164], [2.171, 0.407, 20.019], [9.33, 7.899, 19.163], [9.277, 9.124, 23.573], [0.174, 8.775, 13.646], [7.603, 1.513, 19.457], [9.28, 0.071, 22.056], [2.498, 7.219, 15.924], [7.527, 6.727, 21.56], [9.262, 4.207, 18.226], [5.46, 7.881, 17.753], [8.401, 0.752, 14.365], [9.906, 0.839, 14.8], [5.941, 10.414, 16.126], [1.676, 4.479, 18.357], [0.494, 4.419, 13.478], [5.911, 4.29, 15.649], [1.417, 2.896, 18.422], [3.862, 5.836, 15.858], [2.636, 8.961, 16.849], [5.07, 1.8, 16.49], [0.464, 9.567, 11.009], [7.557, 9.226, 15.995], [3.072, 4.549, 17.361], [2.273, 5.362, 19.775], [8.17, 0.94, 11.039], [1.296, 2.197, 15.822], [9.882, 8.509, 16.487], [2.914, 4.09, 14.859], [6.76, 5.522, 14.255]]}, "structure_after_r2SCAN": {"cell_angstrom": [10.5, 10.5, 29.0], "elements": "O O Si Si Si Si O Si O O O Si O O O O O O O O Si Si Si Si O O O O O O O Si O O O O O O Si O Si O O O Si Si Si Si O O Si Si Si O O O Si O O O O O O Si Si Si O O O O O O Hf O O O Hf O Hf O O Hf Hf O Hf O O O O Hf O Hf Hf O O O O O O O O O O O O O O O O Hf O O Hf Hf O Hf O O O O Hf Hf Hf O Hf Hf Hf Hf O O O O O O Hf O O O O Hf Hf O O Hf Be Be O Sn Be O O O Sn Sn O Be O O O O O O O Sn", "tags": "01000011111001110101001001000010001001101101101111101111101100010011000011211122222122212221112211222121211111121222211212121221121122211211212111111111111111111111", "positions_angstrom": [[1.488, 1.186, 7.213], [3.641, 1.362, 10.336], [5.208, 3.607, 6.557], [2.001, 6.512, 8.778], [0.108, 1.765, 7.908], [2.524, 10.424, 6.987], [9.579, 2.738, 12.018], [10.64, 1.533, 15.859], [4.441, 4.995, 10.261], [3.559, 0.521, 12.83], [4.657, 3.02, 12.073], [10.142, 4.735, 8.207], [2.964, 9.984, 8.506], [10.054, 8.782, 10.075], [4.433, 9.288, 10.232], [7.455, 1.308, 14.839], [0.076, 7.246, 5.414], [8.452, 6.711, 13.999], [6.92, 10.474, 6.426], [5.936, 10.507, 12.167], [5.449, 0.636, 6.76], [6.545, 5.991, 6.699], [2.099, 3.996, 13.332], [3.738, 6.014, 6.422], [5.057, 3.62, 8.174], [6.881, 4.42, 10.291], [7.717, 6.801, 5.943], [5.443, 2.107, 6.08], [2.614, 6.814, 5.59], [1.752, 9.341, 6.055], [2.556, 7.223, 10.167], [5.653, 4.68, 9.237], [9.348, 0.839, 7.398], [1.266, 7.563, 7.782], [8.331, 6.814, 9.817], [9.539, 5.99, 7.387], [3.376, 6.123, 8.007], [4.022, 8.421, 12.462], [9.455, 4.096, 12.902], [9.103, 8.836, 6.528], [4.72, 9.812, 13.004], [10.444, 1.756, 9.544], [10.342, 3.314, 7.427], [8.26, 3.997, 14.062], [4.468, 4.653, 11.853], [9.23, 7.217, 6.343], [3.54, 1.875, 11.88], [7.487, 10.206, 11.82], [2.156, 2.53, 12.495], [9.2, 4.372, 9.432], [9.698, 1.505, 10.983], [4.172, 0.146, 9.385], [3.219, 8.474, 11.0], [1.998, 8.252, 18.26], [8.894, 5.223, 11.866], [1.958, 9.411, 11.381], [8.269, 5.289, 10.368], [7.96, 9.428, 8.623], [0.124, 0.4, 11.702], [7.528, 8.8, 11.07], [6.523, 4.466, 6.131], [3.907, 4.44, 5.994], [3.986, 0.092, 6.24], [8.516, 8.442, 9.836], [1.427, 7.761, 6.165], [8.323, 10.082, 7.196], [5.666, 5.415, 12.563], [2.948, 5.011, 12.366], [5.176, 6.732, 6.232], [1.083, 5.178, 8.818], [6.45, 5.825, 8.35], [5.37, 0.556, 8.379], [7.933, 6.388, 18.972], [10.626, 0.521, 17.151], [7.87, 4.04, 21.381], [7.675, 0.345, 17.46], [7.232, 2.974, 15.919], [7.192, 8.023, 18.089], [7.871, 7.82, 22.76], [0.875, 6.574, 21.178], [4.37, 4.045, 21.39], [6.121, 5.156, 21.664], [4.369, 7.823, 22.766], [8.318, 9.991, 13.2], [6.121, -0.088, 21.672], [0.871, 4.044, 21.39], [9.62, 1.275, 23.153], [3.245, 0.639, 17.258], [2.62, 1.279, 23.16], [4.37, 2.575, 22.784], [6.121, 1.277, 23.15], [0.796, 1.23, 18.984], [8.962, 9.185, 17.537], [6.31, 5.231, 19.585], [2.621, 8.972, 23.197], [2.62, 3.724, 23.203], [9.614, 5.272, 19.573], [5.608, 6.936, 14.94], [9.617, 3.72, 23.202], [0.873, 9.298, 21.38], [4.363, 1.326, 21.197], [4.984, 9.179, 17.175], [2.619, 6.529, 23.144], [4.957, 6.474, 17.637], [7.869, 1.322, 21.195], [9.54, 0.019, 19.432], [5.069, 9.731, 14.54], [6.146, 0.406, 19.564], [9.608, 2.775, 16.172], [0.89, 6.831, 18.989], [2.205, 9.858, 15.056], [4.358, 6.574, 21.18], [9.226, 8.382, 14.456], [0.872, 7.822, 22.765], [6.123, 8.968, 23.192], [2.621, -0.082, 21.678], [7.871, 9.294, 21.374], [7.545, 2.989, 17.896], [4.415, 2.874, 18.657], [4.369, 9.299, 21.38], [1.354, 10.281, 13.403], [0.87, 2.575, 22.785], [4.482, 4.935, 18.883], [9.622, 6.525, 23.132], [3.266, 2.505, 16.43], [9.62, 5.155, 21.664], [2.62, 5.162, 21.669], [4.324, 0.974, 19.012], [8.303, 5.375, 17.295], [6.124, 3.721, 23.203], [0.795, 5.333, 17.6], [9.75, 2.551, 19.183], [6.119, 6.528, 23.131], [0.872, 1.327, 21.198], [7.87, 2.573, 22.781], [2.529, 0.302, 19.638], [9.615, 7.739, 18.885], [9.619, 8.965, 23.19], [0.318, 8.693, 13.316], [7.951, 1.428, 19.093], [9.622, -0.088, 21.673], [2.796, 7.197, 15.746], [7.869, 6.568, 21.176], [9.687, 4.084, 17.833], [5.736, 7.846, 17.548], [8.615, 0.644, 14.155], [10.128, 0.698, 14.529], [6.241, 10.432, 15.952], [2.002, 4.435, 18.044], [0.498, 4.36, 13.455], [5.896, 4.373, 15.437], [1.666, 2.855, 18.015], [4.166, 5.832, 15.709], [2.958, 8.972, 16.621], [5.384, 1.826, 16.238], [0.47, 9.529, 10.964], [7.791, 9.162, 15.708], [3.398, 4.507, 17.116], [2.548, 5.244, 19.457], [8.173, 0.889, 10.923], [1.604, 2.027, 15.42], [10.114, 8.334, 16.216], [3.034, 4.025, 14.702], [6.849, 5.649, 14.106]]}, "run_times": ["melt and quench of 2 cells with the learned potential PET-MAD, 64 runs (164 atoms): 2,167 to 7,486 s each on 4 vCPUs (AMD EPYC, Intel Xeon).", "r²SCAN relaxation, 128 runs (164 atoms): 135 to 988 s each on 16 vCPUs (AMD EPYC, Intel Xeon).", "HSE06 single point, 4 runs (164 atoms): 730 to 1,393 s each on 16 vCPUs (AMD EPYC, Intel Xeon)."]}